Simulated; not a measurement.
{"formula": "K2BaRuO4", "space_group": "I-4m2", "property": "orbital make-up of the electronic states", "method": {"name": "r²SCAN, with Löwdin's projections of the states", "program": "our DFT code", "known_error": "In our tests on 61 crystals, our DFT code and VASP agreed within 0.05 eV on a centre and 1 point on a share nine times in ten, but another choice of orbitals often changes a share by 10 to 60% of itself, and typically moves a centre by 0.1 eV, or by 0.3 for an early metal's d and 0.7 for a metal's p."}, "notes": ["Our DFT code projects the states on free atoms' orbitals, made orthogonal by Löwdin's method, and our own script averages over energy, so counts and shares are approximate.", "A shell's centre is the mean energy of the middle 80% of its filled states, over all its element's atoms, and its marks are the means around their 10% and 90% points. Its count includes its share of the bonds, so a formally empty shell has one too.", "What a shell has below the lowest energy that is counted, as in the 2s bands of N, O and F, is left out, so its count can be short.", "Energies are from the valence-band top, and states are counted down to −12 eV, or −17 for K 3p and Ba 5p. A shell may have gaps between its marks, so its centre is a mean and needn't be a level. Weight in a distant band can pull a mark far out, and the centre too.", "The shares of the highest filled and the lowest empty state are means over any states that are degenerate with them. Those within 0.3 eV can differ, since a flatter band nearby can outweigh that state.", "The rest of the states lies in shells that aren't named, such as most elements' outer s, or in no orbital, as between the atoms. Most metals' empty p shells aren't projected on, so their neighbours' counts and shares take in part of that weight.", "The empty d shell of Ba is projected on for the shares, and not for the counts.", "The d shell of Ba is wide enough to take in part of the neighbours' states, so its weight in the filled states can be too high.", "These states are calculated without spin–orbit coupling, which would split Ba 5p.", "The remaining notes are on the crystal's structure and ground state.", "r²SCAN can choose the wrong magnetic order, or give one to a crystal that really has none."], "caution": "The crystal's structure or ground state is in some doubt; see the notes after the results.", "values": {"filled_shells": {"K 3p": {"electrons_per_atom": 5.9, "centre_eV": -13.14, "lower_mark_eV": -13.4, "upper_mark_eV": -12.9}, "Ba 5p": {"electrons_per_atom": 5.9, "centre_eV": -12.11, "lower_mark_eV": -12.4, "upper_mark_eV": -11.7}, "Ru 4d": {"electrons_per_atom": 5.9, "centre_eV": -3.3, "lower_mark_eV": -5.5, "upper_mark_eV": -0.3}, "O 2p": {"electrons_per_atom": 5.0, "centre_eV": -2.77, "lower_mark_eV": -5.0, "upper_mark_eV": -1.1}}, "shares_within_0.3_eV_of_the_valence_band_top_percent": {"O 2p": 50, "Ru 4d": 45, "Ba 5d": 2, "the rest": 3}, "shares_within_0.3_eV_of_the_conduction_band_bottom_percent": {"Ru 4d": 51, "O 2p": 37, "Ba 5d": 5, "the rest": 7}, "shares_of_the_highest_filled_state_percent": {"O 2p": 57, "Ru 4d": 41, "the rest": 2}, "shares_of_the_lowest_empty_state_percent": {"Ru 4d": 53, "O 2p": 31, "Ba 5d": 7, "the rest": 10}, "other_spins_edge_below_the_valence_band_top_eV": 0.67, "other_spins_edge_above_the_conduction_band_bottom_eV": 0.7, "top_and_bottom_have_opposite_spins": false}, "structure": {"cell": {"a": 6.279, "c": 7.07}, "sites": [["K", "2a", 0, 0, 0], ["K", "2c", 0, 0.5, 0.25], ["Ba", "2b", 0, 0, 0.5], ["Ru", "2d", 0, 0.5, 0.75], ["O", "8h", 0.2882, 0.7882, 0.25]], "relaxed_in": "r²SCAN", "starting_structure": "a calculated one from the Alexandria database"}, "ground_state": {"method": "r²SCAN", "program": "our DFT code", "energy_above_hull_meV_per_atom": 52, "magnetic_order": "ferromagnetic"}, "notes_on_the_results": {"notes": ["The highest energy at which K 3p holds most of the states is −12.92 eV, and the next band begins 0.55 eV above that. The highest energy at which Ba 5p holds most of the states is −11.87 eV, and the next band begins 5.95 eV above that.", "The remaining notes are on the crystal's structure and ground state.", "Without a U, the gap in r²SCAN of a compound with moments on an open d shell can be several times too narrow.", "The ground state leaves out spin–orbit coupling, which is strong on Ru, and can change or remove the moments, and with them the order and any gap."]}, "run_times": {"this_property": ["Our DFT code, r²SCAN single point with density of states, 2 runs (8 atoms, 7×7×7 k-mesh, 13×13×13 k-mesh for the density of states, spin-polarised): 43 to 65 s each on 16 vCPUs (Intel Xeon).", "Of these, the runs added for the analysis of the shells (methods run: r²SCAN) used 11 vCPU-minutes.", "Of these, the runs added for the analysis of the band edges (methods run: r²SCAN) used 17 vCPU-minutes.", "A calculation may also rest on runs that weren't added for it."]}}